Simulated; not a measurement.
{"series": "A lone B atom going under conductors' faces", "what_changes": "the face", "about": "These values are gathered from the members' own records, and the series may have further members that aren't given here. A pair of members is compared in the methods that have both. The methods disagree on it if two put it in opposite orders, each by more than any stated margin, and it's otherwise too close to tell if one is within that margin. Signs are counted likewise. A percentage is null where the mean size is within the margin. Agreement between methods doesn't show that they're right.", "quantities": [{"quantity": "the shallow state's energy over that on the face, in eV", "methods_and_checks": ["Plane-wave PAW DFT in VASP 6.6.1, with its usual datasets at 450 eV. rev-vdW-DF2 made the structures, from the proposals of the learned potential PET-MAD. RPBE, BEEF-vdW and r²SCAN+rVV10 are single points on those, with all lengths scaled to each one's own lattice. The face is an ideal one, in a small cell with no other defect, and energies are electronic unless they say otherwise. The shallow zone is the first 2 to 3 Å under the face, and the deep one the next as many. The values are for one atom going under, while any others stay on the face. Our check against measurements, mostly quoted ones, had only lone atoms in pure metals, with no halogen and only two on a lattice site. It added the interstitials' zero-point energies. For the deepest H's energy against the enthalpy of solution in the bulk, in 14 cases (H), rev-vdW-DF2 was off by a mean 0.11 eV (24% of their mean size), and by 21% in the changes between them, which met our mark. The first figure is 42% in RPBE, 52% in BEEF-vdW and 23% in r²SCAN+rVV10. For the face's state against the deepest, beside the enthalpy of segregation, in 15 cases (C, S, Si and H), rev-vdW-DF2 was off by a mean 0.29 eV (23% of their mean size), and by 56% in the changes between them, which missed our mark. The first figure is 25% in RPBE, 25% in BEEF-vdW and 30% in r²SCAN+rVV10. Those on a lattice site were off by 0.70 eV (50%) and 0.75 eV (79%), against measurements that we had marked beforehand as weak. For the barriers against measured ones, most of which are of diffusion in the bulk and were set beside the inner hop's, in 15 cases (C, H, N and O), rev-vdW-DF2 was off by a mean 0.24 eV (18% of their mean size), and by 34% in the changes between them, which missed our mark. The first figure is 17% in RPBE, 19% in BEEF-vdW and 19% in r²SCAN+rVV10."], "agreement": {"margin": 0.05, "all methods": {"on_each_pair's_order": {"agree": 1788, "disagree": 34, "too_close_to_tell": 131}}, "RPBE against rev-vdW-DF2": {"on_each_pair's_order": {"agree": 1839, "disagree": 10, "too_close_to_tell": 104}, "mean_difference": -0.00317, "mean_absolute_difference_as_percent_of_the_mean_size": 8.8}, "BEEF-vdW against rev-vdW-DF2": {"on_each_pair's_order": {"agree": 1820, "disagree": 12, "too_close_to_tell": 121}, "mean_difference": -0.0362, "mean_absolute_difference_as_percent_of_the_mean_size": 10.6}, "r²SCAN+rVV10 against rev-vdW-DF2": {"on_each_pair's_order": {"agree": 1830, "disagree": 16, "too_close_to_tell": 107}, "mean_difference": 0.0981, "mean_absolute_difference_as_percent_of_the_mean_size": 15.9}}}, {"quantity": "the deep state's energy over that on the face, in eV", "methods_and_checks": ["Plane-wave PAW DFT in VASP 6.6.1, with its usual datasets at 450 eV. rev-vdW-DF2 made the structures, from the proposals of the learned potential PET-MAD. RPBE, BEEF-vdW and r²SCAN+rVV10 are single points on those, with all lengths scaled to each one's own lattice. The face is an ideal one, in a small cell with no other defect, and energies are electronic unless they say otherwise. The shallow zone is the first 2 to 3 Å under the face, and the deep one the next as many. The values are for one atom going under, while any others stay on the face. Our check against measurements, mostly quoted ones, had only lone atoms in pure metals, with no halogen and only two on a lattice site. It added the interstitials' zero-point energies. For the deepest H's energy against the enthalpy of solution in the bulk, in 14 cases (H), rev-vdW-DF2 was off by a mean 0.11 eV (24% of their mean size), and by 21% in the changes between them, which met our mark. The first figure is 42% in RPBE, 52% in BEEF-vdW and 23% in r²SCAN+rVV10. For the face's state against the deepest, beside the enthalpy of segregation, in 15 cases (C, S, Si and H), rev-vdW-DF2 was off by a mean 0.29 eV (23% of their mean size), and by 56% in the changes between them, which missed our mark. The first figure is 25% in RPBE, 25% in BEEF-vdW and 30% in r²SCAN+rVV10. Those on a lattice site were off by 0.70 eV (50%) and 0.75 eV (79%), against measurements that we had marked beforehand as weak. For the barriers against measured ones, most of which are of diffusion in the bulk and were set beside the inner hop's, in 15 cases (C, H, N and O), rev-vdW-DF2 was off by a mean 0.24 eV (18% of their mean size), and by 34% in the changes between them, which missed our mark. The first figure is 17% in RPBE, 19% in BEEF-vdW and 19% in r²SCAN+rVV10."], "agreement": {"margin": 0.05, "all methods": {"on_each_pair's_order": {"agree": 1804, "disagree": 43, "too_close_to_tell": 106}}, "RPBE against rev-vdW-DF2": {"on_each_pair's_order": {"agree": 1855, "disagree": 8, "too_close_to_tell": 90}, "mean_difference": -0.0454, "mean_absolute_difference_as_percent_of_the_mean_size": 7.6}, "BEEF-vdW against rev-vdW-DF2": {"on_each_pair's_order": {"agree": 1840, "disagree": 15, "too_close_to_tell": 98}, "mean_difference": -0.0684, "mean_absolute_difference_as_percent_of_the_mean_size": 8.7}, "r²SCAN+rVV10 against rev-vdW-DF2": {"on_each_pair's_order": {"agree": 1855, "disagree": 19, "too_close_to_tell": 79}, "mean_difference": 0.139, "mean_absolute_difference_as_percent_of_the_mean_size": 14.6}}}, {"quantity": "the barrier from the face to the shallow state, in eV"}, {"quantity": "the barrier from the shallow state to the deep state, in eV", "methods_and_checks": ["Plane-wave PAW DFT in VASP 6.6.1, with its usual datasets at 450 eV. rev-vdW-DF2 made the structures, from the proposals of the learned potential PET-MAD. RPBE, BEEF-vdW and r²SCAN+rVV10 are single points on those, with all lengths scaled to each one's own lattice. The face is an ideal one, in a small cell with no other defect, and energies are electronic unless they say otherwise. The shallow zone is the first 2 to 3 Å under the face, and the deep one the next as many. The values are for one atom going under, while any others stay on the face. Our check against measurements, mostly quoted ones, had only lone atoms in pure metals, with no halogen and only two on a lattice site. It added the interstitials' zero-point energies. For the deepest H's energy against the enthalpy of solution in the bulk, in 14 cases (H), rev-vdW-DF2 was off by a mean 0.11 eV (24% of their mean size), and by 21% in the changes between them, which met our mark. The first figure is 42% in RPBE, 52% in BEEF-vdW and 23% in r²SCAN+rVV10. For the face's state against the deepest, beside the enthalpy of segregation, in 15 cases (C, S, Si and H), rev-vdW-DF2 was off by a mean 0.29 eV (23% of their mean size), and by 56% in the changes between them, which missed our mark. The first figure is 25% in RPBE, 25% in BEEF-vdW and 30% in r²SCAN+rVV10. Those on a lattice site were off by 0.70 eV (50%) and 0.75 eV (79%), against measurements that we had marked beforehand as weak. For the barriers against measured ones, most of which are of diffusion in the bulk and were set beside the inner hop's, in 15 cases (C, H, N and O), rev-vdW-DF2 was off by a mean 0.24 eV (18% of their mean size), and by 34% in the changes between them, which missed our mark. The first figure is 17% in RPBE, 19% in BEEF-vdW and 19% in r²SCAN+rVV10."], "agreement": {"margin": 0.05, "all methods": {"on_each_pair's_order": {"agree": 867, "disagree": 20, "too_close_to_tell": 59}}, "RPBE against rev-vdW-DF2": {"on_each_pair's_order": {"agree": 885, "disagree": 5, "too_close_to_tell": 56}, "mean_difference": -0.0707, "mean_absolute_difference_as_percent_of_the_mean_size": 4.2}, "BEEF-vdW against rev-vdW-DF2": {"on_each_pair's_order": {"agree": 884, "disagree": 8, "too_close_to_tell": 54}, "mean_difference": -0.043, "mean_absolute_difference_as_percent_of_the_mean_size": 3.9}, "r²SCAN+rVV10 against rev-vdW-DF2": {"on_each_pair's_order": {"agree": 884, "disagree": 9, "too_close_to_tell": 53}, "mean_difference": 0.133, "mean_absolute_difference_as_percent_of_the_mean_size": 7.3}}}]}